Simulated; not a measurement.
{"formula": "InAl3Sb4", "space_group": "P-43m", "property": "thermal expansion", "method": {"name": "the quasi-harmonic approximation to first order (Grüneisen's relation), by finite displacements in r²SCAN+rVV10", "program": "The DFT code for the forces and stresses, with our own scripts for the phonons and their sums", "known_error": "In our test of r²SCAN on 31 insulators without moments, mostly simple and all bonded in three dimensions, the mean coefficient near 300 K was typically 9% from the measured one, and nine in ten were within 20%."}, "notes": ["The phonons are frozen waves at 5 special wavevectors, in supercells of up to 32 atoms, with the crystal pulled and pushed by up to 0.8%.", "The modes and the stiffness are kept as at 0 K, so above 300 K a real crystal's coefficient usually rises further than these do.", "The full quasi-harmonic approximation, which lets the crystal soften as it swells and here, as a simplification, takes each frequency as a straight line in the strain, tends to overshoot in insulators.", "The listed modes are at the volume of 0 K, and their Grüneisen parameters are for pressure from all sides. A single mode's is less sure than a group's, above all at a low frequency.", "Left out are defects, melting and other changes of phase, and any anharmonicity beyond the modes' shift with strain.", "A mean coefficient is over the directions, and at one temperature unless a range is named. The bulk moduli are Reuss's bound. Those at 0 and 300 K are the static lattice's at those temperatures' volumes, so they have only the softening that comes from swelling. The modes are grouped by frequency, and their Grüneisen parameters are weighted by heat capacity. Those, the thermal pressures and any compliances are at the volume of 0 K with zero-point motion, and the mean coefficient is the thermal pressure over three times the modulus there.", "Wavevectors q are in the reciprocal axes of the conventional cell.", "The values leave out spin–orbit coupling.", "The remaining notes are on the crystal's structure and ground state.", "Without spin–orbit coupling, a narrow gap in r²SCAN+rVV10 of a compound of Sb, Te, Hg or Tl can be too wide as well as too narrow.", "With spin–orbit coupling a gap in r²SCAN+rVV10 is usually too narrow, so it needn't be nearer the real one than the gap without."], "values": {"mean_linear_expansion_at_300_K_1e-6_per_K": 4.7, "mean_linear_expansion_by_temperature_1e-6_per_K": {"100 K": 1.5, "200 K": 3.9, "300 K": 4.7, "400 K": 5.1, "500 K": 5.2, "700 K": 5.4, "1000 K": 5.4, "1300 K": 5.5}, "mean_linear_expansion_from_300_to_1000_K_1e-6_per_K": 5.3, "fully_quasi_harmonic_expansion_at_300_K_1e-6_per_K": 4.8, "mean_gruneisen_parameter_at_300_K": 0.61, "mean_frequency_by_third_of_the_modes_cm-1": {"lowest": 63, "middle": 167, "highest": 303}, "gruneisen_parameter_by_third_of_the_modes": {"lowest": -0.6, "middle": 1.1, "highest": 1.4}, "part_of_mean_expansion_by_third_of_the_modes_1e-6_per_K": {"lowest": -1.5, "middle": 3.1, "highest": 3.2}, "thermal_pressure_at_300_K_MPa_per_K": 0.76, "zero_point_swelling_percent_of_volume": 0.35, "volume_at_300_K_Å3_per_atom": 30.61, "density_at_300_K_g_per_cm3": 4.63, "static_bulk_modulus_GPa": 54, "bulk_modulus_at_0_K_GPa": 54, "bulk_modulus_at_300_K_GPa": 53, "heat_capacity_at_constant_pressure_at_300_K_J_per_K_mol_atoms": 23.2, "specific_heat_at_300_K_J_per_g_K": 0.271, "calculated_wavevectors": [{"at": "q = (1/4, 0, 0)", "percent_of_zone": 12.5, "modes_as_cm-1_and_gruneisen_parameter": [[34, -0.1], [34, -0.1], [53, 0.8], [58, -1.5], [58, -1.5], [66, -0.6], [78, -1.0], [78, -1.0], [80, -1.0], [140, 1.2], [145, 1.2], [145, 1.2], [178, 1.34], [178, 1.34], [188, 1.28], [280, 1.66], [281, 1.61], [281, 1.61], [302, 1.38], [302, 1.38], [312, 1.24], [312, 1.24], [318, 1.37], [330, 0.99]]}, {"at": "q = (1/4, 1/4, 0)", "percent_of_zone": 25.0, "modes_as_cm-1_and_gruneisen_parameter": [[35, -0.5], [47, -0.1], [59, -1.4], [63, -0.4], [67, -0.6], [74, -0.9], [79, -0.7], [80, 0.6], [93, -0.4], [135, 1.2], [135, 1.2], [142, 1.2], [176, 1.35], [178, 1.35], [188, 1.25], [281, 1.59], [282, 1.6], [285, 1.56], [300, 1.38], [304, 1.36], [308, 1.36], [311, 1.35], [313, 1.24], [319, 1.11]]}, {"at": "q = (1/2, 1/4, 0)", "percent_of_zone": 25.0, "modes_as_cm-1_and_gruneisen_parameter": [[52, -0.5], [53, -0.6], [63, -0.1], [67, -0.5], [69, -0.4], [75, -0.6], [86, -0.2], [95, -0.3], [108, 0.9], [113, 1.1], [134, 1.2], [136, 1.1], [176, 1.37], [176, 1.36], [189, 1.23], [281, 1.57], [289, 1.42], [289, 1.43], [294, 1.36], [294, 1.41], [302, 1.52], [305, 1.4], [312, 1.4], [317, 1.11]]}, {"at": "q = (1/2, 1/4, 1/4)", "percent_of_zone": 25.0, "modes_as_cm-1_and_gruneisen_parameter": [[45, -1.2], [54, -0.5], [55, -1.1], [60, -0.1], [66, -0.5], [67, -0.8], [76, -0.2], [87, -0.2], [121, 0.9], [125, 1.0], [136, 1.0], [138, 1.0], [177, 1.38], [178, 1.37], [188, 1.25], [284, 1.52], [293, 1.45], [294, 1.45], [295, 1.33], [296, 1.32], [306, 1.39], [307, 1.45], [311, 1.39], [316, 1.16]]}, {"at": "q = (1/2, 1/2, 1/4)", "percent_of_zone": 12.5, "modes_as_cm-1_and_gruneisen_parameter": [[47, -1.2], [47, -1.2], [55, -1.2], [56, -0.4], [56, -1.2], [68, -0.4], [68, -0.4], [69, -0.4], [134, 0.9], [137, 0.8], [137, 0.8], [140, 0.9], [178, 1.38], [178, 1.38], [186, 1.27], [294, 1.41], [294, 1.41], [294, 1.38], [295, 1.42], [305, 1.21], [305, 1.21], [306, 1.51], [308, 1.44], [318, 1.3]]}]}, "structure": {"cell": {"a": 6.245}, "sites": [["In", "1a", 0, 0, 0], ["Al", "3c", 0, 0.5, 0.5], ["Sb", "4e", 0.2582, 0.2582, 0.2582]], "relaxed_in": "r²SCAN+rVV10", "starting_structure": "an ordered model of a disordered alloy, made by putting other elements into a structure from the Materials Project or the Crystallography Open Database and relaxing it with the learned potential PET-OMat"}, "ground_state": {"method": "r²SCAN+rVV10", "program": "dft", "energy_above_hull_meV_per_atom": 6, "magnetic_order": "none"}, "notes_on_the_results": {"notes": ["As a check, a set that samples the zone more coarsely (2 special wavevectors, in supercells of up to 32 atoms) gives a mean coefficient of 4.7 × 10⁻⁶/K and a mean Grüneisen parameter of 0.60. Both sets were chosen by the learned potentials PET-OMAD and PET-MAD, which give 2.8 and 3.0 × 10⁻⁶/K for the mean coefficient, on structures that the potentials relaxed and DFT didn't.", "In the coarser set of wavevectors, the Grüneisen parameters of the groups of modes differ by up to 0.03, and their mean frequencies by up to 1%.", "Modes with a negative Grüneisen parameter, which stiffen as the crystal swells, take 1.7 × 10⁻⁶/K from the mean coefficient, which is 26% of what the rest adds. In the coarser set that share is 26%. They lie at 63 cm⁻¹ on average, with 72% of their kinetic energy on Sb.", "In DFT the crystal has no imaginary mode at the wavevectors that were calculated for these numbers, near the volume that zero-point motion gives it. It is stable throughout the zone in the learned potentials PET-OMAD, PET-MAD and PET-OMat, on structures that the potentials relaxed and DFT didn't.", "A separate calculation of its harmonic spectrum, by frozen waves, found no imaginary mode at its own wavevectors."]}, "run_times": {"this_property": ["The learned potential PET-OMAD, relaxation, and quasi-harmonic phonons in supercells (8-atom unit cell): 50 s on 4 vCPUs (AMD EPYC).", "The learned potential PET-MAD, relaxation, and quasi-harmonic phonons in supercells (8-atom unit cell): 1.8 min on 4 vCPUs (AMD EPYC).", "The learned potential PET-OMat, relaxation, and quasi-harmonic phonons in supercells (8-atom unit cell): 51 s on 4 vCPUs (AMD EPYC).", "r²SCAN+rVV10 single point, 33 runs: from 6 s (8 atoms, 5×5×5 k-mesh) to 7.9 min (32 atoms, 36 k-points) on 4 vCPUs, summing to 55 min.", "r²SCAN+rVV10 single point, 21 runs (32 atoms): from 20 s (24 k-points) to 89 s (30 k-points) on 16 vCPUs, summing to 13 min.", "r²SCAN+rVV10 single point, 10 runs (32 atoms): from 3 s (24 k-points) to 4 s (36 k-points) on one H100 GPU, summing to 36 s.", "Together these used 7.4 vCPU-hours and 36 s of an H100."]}}